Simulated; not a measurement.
{"formula": "Sr2Cu2In3", "space_group": "C2/m", "property": "plasma frequency and Fermi velocity", "method": {"name": "r²SCAN", "program": "The DFT code and BoltzTraP2 26.3.1", "known_error": "In our tests on 28 metals, its plasma frequencies missed the measured ones by 13% in the median and were mostly too high, most of all in the magnets Fe and FeSn, at 1.7 and 2.6 times the measured."}, "notes": ["BoltzTraP2 interpolated the bands from 845 irreducible k-points. The sums over the Fermi surface are at 300 K, without spin–orbit coupling. The plasma frequency is Drude's, unscreened. All electrons are taken to have one mean free path λ, which isn't calculated. Correlations that make electrons heavier are left out."], "structure": {"cell": {"a": 11.529, "b": 4.441, "c": 7.919, "beta": 120.95}, "sites": [["Sr", "4i", 0.3646, 0, 0.2273], ["Cu", "4i", 0.3704, 0, 0.8034], ["In", "2a", 0, 0, 0], ["In", "4i", 0.1442, 0, 0.4449]], "relaxed_in": "r²SCAN", "starting_structure": "a calculated one from the Alexandria database"}, "values": {"plasma_frequency_eV": 4.33, "rms_fermi_velocity_1e5_m_per_s": 6.4, "resistivity_times_mean_free_path_1e-16_ohm_m2": 18.9, "lowest_plasma_frequency_eV": 3.49, "highest_plasma_frequency_eV": 4.84, "resistivity_times_mean_free_path_along_best_axis_1e-16_ohm_m2": 15.9, "resistivity_times_mean_free_path_along_worst_axis_1e-16_ohm_m2": 28.8}, "ground_state": {"method": "r²SCAN", "program": "dft", "energy_above_hull_meV_per_atom": 115, "magnetic_order": "none"}, "notes_on_the_results": {"notes": ["The plasma frequency is 4.84 eV at 24° from [101], 4.55 along b and 3.49 along [10−1], with a root mean square of 4.33. On their own k-mesh, these sums have 0.44 states per eV and atom at the Fermi level.", "The resistivity times λ is 15.9 × 10⁻¹⁶ Ω m² along b, 16.5 at 20° from [101] and 28.8 at 4° from [10−1], with a harmonic mean of 18.9."]}, "run_times": {"this_property": ["r²SCAN single point with band energies, 5 runs (7 atoms, 240 k-points): from 10 s (bands at 326 k-points) to 16 s (bands at 320 k-points) on 16 vCPUs (AMD EPYC), summing to 70 s.", "BoltzTraP2, band interpolation and Boltzmann transport, 3 runs (7 atoms, 4 bands): from 6 s (128 irreducible k-points) to 7 s (845 irreducible k-points) on 4 vCPUs (AMD EPYC), summing to 20 s.", "Together these used 20 vCPU-minutes."]}}